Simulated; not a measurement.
{"property": "local vibrational modes of a defect", "host": "germanium", "formula": "Ge", "defect": "O on a site of Ge", "symbol": "O_Ge", "charge": "-2", "space_group_of_the_host": "Fd-3m", "series": ["Local modes of an atom on a site of Ge in germanium", "Local modes of O_Ge in germanium, by charge", "Local modes of O_Ge(-2) across hosts"], "method": "Every value is calculated by DFT, and not measured, in the plane-wave PAW program VASP 6.6.1, and is in the meta-GGA r²SCAN unless it's under another method's name. The cell has 64 sites, on the measured lattice (at 298 K, doi:10.1107/S0021889875010965), with a shifted 2×2×2 k-mesh, a cutoff of 500 eV and the PAW files Ge_d and O_GW_new. Its charge has a uniform background, and its forces no correction for that. Each run began with a rough one in PBEsol, from neutral atoms, whose mismatch in charge can set off a BRMIX warning there. The form and spin that it starts from were the lowest at this charge in HSE06, in a search of many sites, shapes and spins in our DFT code, in which this charge is stable for some Fermi levels. That leaves out states whose carrier spreads into the host's bands. Such a search misses a lower form in about 4% of cases. r²SCAN relaxed that start, and moved the light atom (O#1) by ±0.02 Å along three axes. The other force constants began as the perfect supercell's in r²SCAN, with guessed springs for new bonds. Those that a local mode needs were then calculated, by further moves along it, until at least 95% of it lay along calculated moves. That analysis is by our own code. To compare methods, r²SCAN, the screened hybrid HSE06 and the GGAs PBEsol and RPBE were each set to relax the defect in a cell of 64 sites with one k-point, and to move it there along the highest of those modes, up to three (only the highest of a degenerate set), allowing for a small change in their shape. All keep that one lattice. Each method's own would change its values. There is no dispersion term, spin–orbit coupling, temperature or zero-point expansion of the lattice.", "lab_check": "For modes of heavier atoms, r²SCAN passed a check against 45 measured lines in semiconductors, with none in an oxide. It found no mode for one. Its harmonic values of the rest were 2.0% off on average and 9% at worst, and its changes between defects in one host were 8% off, with the right sign in 269 of the 270 that were over 3%. HSE06 was about 2% off, and PBEsol and RPBE 3 to 4% too low. Over both H and heavier atoms, 45 isotope shifts were 4.6% off. Most of the measured lines were read in abstracts, reviews and tables, and no mode in a gap of the host's bands was among them.", "known_error": "No larger cell was tried in this host. In silicon, a cell of this size with this k-mesh mostly gave wavenumbers up to 3% lower than one of 216 sites, and another structure for H beside Pt or Ag. Harder PAW files at 950 eV changed 115 defects' modes by 0.5% on average and 7% at most. Moving every atom changed three defects' by at most 0.2%. A mode near a band's edge can count as local in one cell and not in another, and one can be missed if it's weakly localised, above all in a gap, or if it lies mostly on a displaced neighbour. Under 1,000 cm⁻¹ HSE06's values, which come from its forces, are now and then rough. ", "definitions": "A local mode here lies outside the perfect crystal's phonon bands (over 1% above their top, or in a gap and 2.5% clear of them), and has at least 30% of its kinetic energy on the light atoms and their neighbours. The defect's other atoms may have modes of their own, which are given apart, and only where they were calculated and lie over 2% above the bands. The point group is that of the atoms within about 3 Å of the defect, to 0.05 Å. Modes that it makes degenerate are given as one, at their mean, since the cell's shape and its k-points can split them, and can lower the point group too. Wavenumbers are harmonic unless they're called anharmonic, and are for each element's commonest isotope. Whether a mode shows in infrared absorption or Raman scattering isn't calculated. A light atom's force constants and own wavenumbers are with every other atom held, along its three principal axes, and aren't lines of a spectrum. Its quartiles are those of the wavenumbers among which its kinetic energy along that axis is shared once all atoms move. Inside the host's bands these are rough, since they rest mostly on the perfect crystal's force constants, and are no sharp lines. A small v is a vacancy.", "structure_in_r²SCAN": {"shape": "One O lies between the sites, with 2 Ge at 1.82 Å. A 4-fold site of Ge is empty, 1.28 Å from the O.", "point_group": "Cs", "atoms_Å": {"O#1": "0.000 0.000 0.000", "Ge#2": "-1.455 0.334 -1.047", "Ge#3": "1.047 0.334 1.456"}, "largest_force_left_eV/Å": 0.006}, "electrons_in_r²SCAN": {"net_spin_μB": 0, "least_gap_within_one_spin_at_the_k_point_eV": 0.32, "energies_of_other_net_spins_above_it_unrelaxed_with_64_sites_and_one_k_point_eV": {"2 μB": 0.71}}, "top_of_the_host's_phonon_bands_in_r²SCAN": "297 cm⁻¹, from the force constants of a perfect cell of 216 sites.", "local_modes": [{"r²SCAN_wavenumber_cm⁻¹": 684, "degeneracy": 1, "lies": "130% above the host's phonon bands", "motion": "O#1 moves to and fro between Ge#2 and Ge#3, lengthening one distance as it shortens the other: an asymmetric stretch.", "shares_of_its_kinetic_energy": {"O#1": 0.91, "Ge#2": 0.04, "Ge#3": 0.04}, "moves_for_a_longest_of_1": {"O#1": "0.71 0.00 0.71", "Ge#2": "-0.08 0.03 -0.06", "Ge#3": "-0.06 -0.03 -0.08"}, "changes_of_bonds_with_those_moves": {"O#1–Ge#2": 1.07, "O#1–Ge#3": -1.07}, "direction_of_O#1's_move": "0° from a ⟨110⟩ direction", "isotopes_in_r²SCAN": [{"change": "¹⁸O in place of ¹⁶O at O#1", "wavenumber_cm⁻¹": 648, "shift_cm⁻¹": -35.5}], "by_method_with_64_sites_and_one_k_point_cm⁻¹": {"r²SCAN": 672, "HSE06": 695, "PBEsol": 579, "RPBE": 558}, "methods'_range_as_%_of_their_mean": 21.9}, {"r²SCAN_wavenumber_cm⁻¹": 318, "degeneracy": 1, "lies": "7% above the host's phonon bands", "shares_of_its_kinetic_energy": {"Ge#3": 0.32, "Ge#2": 0.32, "O#1": 0.28}, "moves_for_a_longest_of_1": {"O#1": "0.39 -0.83 -0.39", "Ge#2": "-0.46 0.11 -0.15", "Ge#3": "0.15 0.11 0.46"}, "changes_of_bonds_with_those_moves": {"O#1–Ge#2": 0.72, "O#1–Ge#3": 0.72}, "direction_of_O#1's_move": "21° from a ⟨111⟩ direction", "isotopes_in_r²SCAN": [{"change": "¹⁸O in place of ¹⁶O at O#1", "wavenumber_cm⁻¹": 313, "shift_cm⁻¹": -4.6}], "by_method_with_64_sites_and_one_k_point_cm⁻¹": {"r²SCAN": 305, "HSE06": 310, "PBEsol": 292, "RPBE": 292}, "methods'_range_as_%_of_their_mean": 6.0}], "light_atoms_in_r²SCAN": [{"atom": "O#1", "neighbours_Å": {"Ge#2": 1.824, "Ge#3": 1.824}, "angle_between_them_°": 152, "principal_axes": [{"axis": "-0.71 0.00 -0.71", "force_constant_eV/Å²": 25.1, "own_wavenumber_cm⁻¹": 653, "quartiles_cm⁻¹": [680, 680, 680]}, {"axis": "-0.34 0.87 0.34", "force_constant_eV/Å²": 3.03, "own_wavenumber_cm⁻¹": 227, "quartiles_cm⁻¹": [160, 190, 320]}, {"axis": "0.62 0.49 -0.62", "force_constant_eV/Å²": 1.0, "own_wavenumber_cm⁻¹": 130, "quartiles_cm⁻¹": [110, 130, 140]}]}], "bonds_by_method_with_64_sites_and_one_k_point_Å": {"mean from O#1 to Ge#2 and Ge#3": {"r²SCAN": 1.827, "HSE06": 1.813, "PBEsol": 1.858, "RPBE": 1.876}}, "host_crystal": {"primitive_cell_Å": ["0.0000 2.8289 -2.8289", "-2.8285 -2.8288 0.0000", "0.0000 2.8289 2.8289"], "supercell_matrices": {"64 sites": [[2, 4, 2], [2, 0, 2], [2, 0, -2]]}}, "run_times": ["r²SCAN relaxation, force constants and local modes, in VASP, in the small cell, on a 2×2×2 k-mesh (64 atoms): 7,896 s on 32 vCPUs (AMD EPYC).", "r²SCAN relaxation and displacements, in VASP, in the small cell (64 atoms): 2,167 s on 16 vCPUs (AMD EPYC).", "HSE06 relaxation and displacements, in VASP, in the small cell (64 atoms): 3,198 s on 32 vCPUs (AMD EPYC).", "PBEsol relaxation and displacements, in VASP, in the small cell (64 atoms): 1,182 s on 16 vCPUs (AMD EPYC).", "RPBE relaxation and displacements, in VASP, in the small cell (64 atoms): 1,073 s on 16 vCPUs (AMD EPYC).", "r²SCAN single point at another spin, in VASP, in the small cell (64 atoms): 188 s on 32 vCPUs (AMD EPYC)."]}